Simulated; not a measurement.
{"formula": "Ca4Ce3PuN8", "space_group": "R-3m", "property": "magnetic ordering temperature, exchange couplings and magnons", "method": {"name": "r²SCAN linear response, with a classical Monte Carlo", "program": "The DFT code and UppASD 6.0.2", "known_error": "Our tests had too few crystals with such spins to give its error."}, "notes": ["These values belong to the calculated collinear order, which may well not be the real one, and another order would have others.", "The spins are turned slightly, with all the electrons free to relax, and the energy is mapped on E = −Σ J e·e over pairs of unit vectors, so a positive J favours parallel spins.", "The response is on a k-mesh of 64 points, with 332 empty bands and a smearing of 0.05 eV.", "The Curie–Weiss temperature is much rougher than an ordering temperature, and can have the wrong sign where couplings compete.", "With the same couplings, quantum spins S would have mean-field and Curie–Weiss temperatures (S + 1)/S times as large as these classical ones.", "The remaining notes are on the crystal's structure and ground state.", "A partly filled 5f shell has several states in r²SCAN, and a calculation can end in one that is up to 0.1 eV per atom above the lowest, with another gap and another ranking of the magnetic orders.", "r²SCAN puts the filled 5f levels of plutonium too high and the empty ones too low, so the real gap may be much wider than r²SCAN's.", "With spin–orbit coupling a gap in r²SCAN is usually too narrow, so it needn't be nearer the real one than the gap without.", "r²SCAN can choose the wrong magnetic order, or give one to a crystal that really has none."], "caution": "Some of these results are doubtful; see the notes after them.", "structure": {"cell": {"a": 7.102, "c": 17.082}, "sites": [["Ca", "3a", 0, 0, 0], ["Ca", "9e", 0.5, 0, 0], ["Ce", "9d", 0.5, 0, 0.5], ["Pu", "3b", 0, 0, 0.5], ["N", "6c", 0, 0, 0.2405], ["N", "18h", 0.1644, 0.8356, 0.5738]], "relaxed_in": "r²SCAN", "starting_structure": "a calculated one from the Alexandria database"}, "values": {"curie_temperature_K": null}, "ground_state": {"method": "r²SCAN", "program": "dft", "energy_above_hull_meV_per_atom": 1, "magnetic_order": "ferromagnetic", "kind_of_order_is_decided_in_this_method": false}, "notes_on_the_results": {"notes": ["Because of the f moments of Pu, none of the figures below is given as a value.", "In this calculation it is an insulator. Its spins are Pu 4.00 μB, with what they induce around them. Spin–orbit coupling is left out, and the functional describes the f moments of Pu badly, so what follows may be far from the truth.", "The chief couplings in meV, each with the first atom's number of such neighbours: Pu–Pu +0.13 (4 at 7.02 Å), 0.00 (2 at 7.02 Å), +1.21 (2 at 7.10 Å), +0.56 (4 at 7.10 Å), −0.02 (6 at 9.98 Å).", "All of one atom's couplings add up to: Pu +5.12 meV. The model fades them out between 7 and 14 Å, and each sum is of the faded ones, though the chief couplings are given whole. Pairs that the crystal's symmetry relates have different couplings in this order, which no Heisenberg model on a rigid lattice would give. The couplings are therefore averaged for all but the magnons, and then add up to: Pu +5.12 meV.", "In the model this order is stable against every small turn, so no spiral, canting or other order lies lower.", "In a classical Monte Carlo (UppASD) it orders at 14 K, against 20 K in mean field. The Curie–Weiss temperature is +20 K for these classical spins.", "Magnons, by UppASD's linear spin-wave theory without anisotropy: their band is 3.9 meV wide, and the stiffness D of ħω = Dq² is 14 meV Å², the geometric mean of three principal values that run from 3.7 to 39. That is an exchange stiffness A of 0.09 pJ/m.", "In our tests this response put near neighbours' couplings up to about 4 meV too far in favour of the order that it started from. With couplings as weak as these, that can decide whether the order is stable, and raise its temperature and its magnons' energies and speeds.", "The remaining notes are on the crystal's structure and ground state.", "The ground state's moments on plutonium are the spins alone, without the orbital moments that spin–orbit coupling brings. The real moments on plutonium, and their order, may be quite different, or they may vanish.", "The magnetic order is undecided, since an order that lay near or below parallel spins in rougher runs has no final run on this structure.", "A distortion to a lower symmetry shifts atoms by up to 0.03 Å, which is averaged out in the structure that is given."]}, "run_times": {"this_property": ["r²SCAN single point (32 atoms, 32 k-points, spin-polarised, light settings): 70 s on 16 vCPUs (Intel Xeon).", "r²SCAN single point with exchange couplings (32 atoms, 64 k-points, spin-polarised): 21 min on 16 vCPUs (Intel Xeon).", "UppASD, classical Heisenberg Monte Carlo temperature scan with the model's ground state and spin waves (2 spins and 42 couplings per cell, supercells of some thousands of spins): 21 s on 16 vCPUs (AMD EPYC).", "Together these used 5.9 vCPU-hours."]}}